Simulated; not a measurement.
{"material": "amorphous Al₀.₆P₀.₄O₁.₁₆N₀.₅ on GaN", "family": "amorphous insulators on GaN and silicon carbide", "design": {"channel": "GaN", "host": "Al", "guest": "P", "share": 0.4, "nitrogen": 0.3}, "what": "one periodic stack of amorphous Al₀.₆P₀.₄O₁.₁₆N₀.₅ and GaN(0001), with two interfaces", "formula": "Al29Ga120H18N146O61P19", "method": "Quenched from the melt with the learned potential PET-MAD, and partly relaxed in r²SCAN with the channel's inner planes held. The barriers use this stack's line-up, HSE06 edges for the channel, and dielectric-dependent PBE0 edges for the vibrating glass. The channel is two mirrored halves, whose backs are capped with hydrogen and face each other across a gap.", "check_against_measurements": {"summary": "Barriers for holes were compared with 18 photoemission values from three groups, mostly of simple oxides on GaN. A change of insulator within one group's values was 0.63 eV off, against 1.03 eV for predicting no change, but among the metal oxides alone it was hardly better than predicting no change. Barriers for electrons failed the same check (1.6 eV off, no better than no change), and oxynitrides, the interface's own dipole and the other properties are unchecked.", "properties": {"barrier for holes": {"bar": "missed, with an error in a change of 0.63 eV, where 0.5 was allowed and predicting no change gives 1.03", "least_change_taken_as_resolved": "0.65 eV"}}, "failed": {"barrier for electrons": "an error in a change of 1.63 eV, against a bar of 0.50 and 1.60 for predicting no change"}}, "known_limit": "Against 12 measured cases on GaN and SiC, ten of this method's conduction edges were within about 0.8 eV, as often high as low. MgO's was about 3 eV too low, and that of an oxide of Al and Ti 1.5 eV too high. So a change in the barrier for electrons between insulators was no better than predicting none.", "caveats": ["By our own rule, a cell is partly crystallised if its cations' strongest Bragg peak is over half a perfect crystal's. Glassy ones have 0.15 to 0.4 of it, and some lie between.", "The hybrid's gaps of these glasses can miss those of real films by about 2 eV either way. Silica's is 9.9 eV against a measured 8.9 (Afanas'ev and Stesmans, 2000), and MgO's barriers on GaN are 2.3 eV for holes and 0.1 for electrons, against a measured 1.2 and 2.8 (Supardan and colleagues, 2019)."], "against_photoemission": "This very pair wasn't compared. In the check's Al₂O₃ on GaN, the insulator's conduction edge over the channel's valence edge is 0.13 eV above the median of 3 series of measurements (whose values span 0.8 eV), and the barrier for holes is within 0.1 eV of the median of 2 series of measurements (whose values span 0.8 eV). In the check's Al₀.₆₄Ti₀.₃₆O₁.₆₈ on GaN, the insulator's conduction edge over the channel's valence edge is 1.55 eV above one group's measured value, and the barrier for holes is 0.66 eV above one group's measured value. Nitrogen moves the valence edge, and this design may miss by another amount.", "quench_ps": 13.8, "partly_crystallised": false, "strongest_bragg_peak_of_the_cations": 0.173, "barriers_ev": {"electrons": 2.647, "holes": 0.946}, "r2scan_gap_at_one_k_point_ev": 0.241, "largest_force_left_ev_angstrom": 0.092, "structure_from_learned_potential": {"lattice_angstrom": [[9.567, 5.524, 0.0], [-9.567, 5.524, 0.0], [0.0, 0.0, 46.149]], "sites_fractional": [["Ga", 0.013, 0.5117, 0.608], ["Ga", 0.1762, 0.8403, 0.6052], ["Ga", 0.008, 0.0101, 0.6039], ["Ga", 0.1833, 0.3338, 0.6118], ["Ga", 0.3383, 0.6686, 0.6066], ["Ga", 0.35, 0.1728, 0.609], ["Ga", 0.5074, 0.5048, 0.6045], ["Ga", 0.6764, 0.8417, 0.6071], ["Ga", 0.5201, 0.0099, 0.6077], ["Ga", 0.6795, 0.3553, 0.6137], ["Ga", 0.8467, 0.6795, 0.6059], ["Ga", 0.8481, 0.1842, 0.6131], ["N", 0.1764, 0.6751, 0.5927], ["N", 0.3485, 0.0053, 0.5949], ["N", 0.1813, 0.1723, 0.5931], ["N", 0.3373, 0.5028, 0.5934], ["N", 0.5065, 0.8358, 0.5942], ["N", 0.5134, 0.3405, 0.5931], ["N", 0.6771, 0.674, 0.5936], ["N", 0.838, 0.0141, 0.5947], ["N", 0.683, 0.1867, 0.5967], ["N", 0.8461, 0.5114, 0.5951], ["N", 0.0093, 0.8411, 0.5917], ["N", 0.0167, 0.343, 0.5966], ["Ga", 0.1673, 0.6671, 0.551], ["Ga", 0.336, 0.0019, 0.5519], ["Ga", 0.17, 0.169, 0.5516], ["Ga", 0.3322, 0.499, 0.5516], ["Ga", 0.5002, 0.8334, 0.5517], ["Ga", 0.5021, 0.3333, 0.5518], ["Ga", 0.6679, 0.6674, 0.5512], ["Ga", 0.8333, 0.003, 0.552], ["Ga", 0.6709, 0.1718, 0.5534], ["Ga", 0.8338, 0.4999, 0.5524], ["Ga", 0.0007, 0.8338, 0.5503], ["Ga", 0.0027, 0.3339, 0.5533], ["N", 0.0, 0.5, 0.5378], ["N", 0.1667, 0.8333, 0.5378], ["N", 0.0, 0.0, 0.5378], ["N", 0.1667, 0.3333, 0.5378], ["N", 0.3333, 0.6667, 0.5378], ["N", 0.3333, 0.1667, 0.5378], ["N", 0.5, 0.5, 0.5378], ["N", 0.6667, 0.8333, 0.5378], ["N", 0.5, 0.0, 0.5378], ["N", 0.6667, 0.3333, 0.5378], ["N", 0.8333, 0.6667, 0.5378], ["N", 0.8333, 0.1667, 0.5378], ["Ga", 0.0, 0.5, 0.4954], ["Ga", 0.1667, 0.8333, 0.4954], ["Ga", 0.0, 0.0, 0.4954], ["Ga", 0.1667, 0.3333, 0.4954], ["Ga", 0.3333, 0.6667, 0.4954], ["Ga", 0.3333, 0.1667, 0.4954], ["Ga", 0.5, 0.5, 0.4954], ["Ga", 0.6667, 0.8333, 0.4954], ["Ga", 0.5, 0.0, 0.4954], ["Ga", 0.6667, 0.3333, 0.4954], ["Ga", 0.8333, 0.6667, 0.4954], ["Ga", 0.8333, 0.1667, 0.4954], ["N", 0.1667, 0.6667, 0.4815], ["N", 0.3333, 1.0, 0.4815], ["N", 0.1667, 0.1667, 0.4815], ["N", 0.3333, 0.5, 0.4815], ["N", 0.5, 0.8333, 0.4815], ["N", 0.5, 0.3333, 0.4815], ["N", 0.6667, 0.6667, 0.4815], ["N", 0.8333, 1.0, 0.4815], ["N", 0.6667, 0.1667, 0.4815], ["N", 0.8333, 0.5, 0.4815], ["N", 0.0, 0.8333, 0.4815], ["N", 1.0, 0.3333, 0.4815], ["Ga", 0.1667, 0.6667, 0.4391], ["Ga", 0.3333, 1.0, 0.4391], ["Ga", 0.1667, 0.1667, 0.4391], ["Ga", 0.3333, 0.5, 0.4391], ["Ga", 0.5, 0.8333, 0.4391], ["Ga", 0.5, 0.3333, 0.4391], ["Ga", 0.6667, 0.6667, 0.4391], ["Ga", 0.8333, 1.0, 0.4391], ["Ga", 0.6667, 0.1667, 0.4391], ["Ga", 0.8333, 0.5, 0.4391], ["Ga", 0.0, 0.8333, 0.4391], ["Ga", 1.0, 0.3333, 0.4391], ["N", 0.0, 0.5, 0.4253], ["N", 0.1667, 0.8333, 0.4253], ["N", 0.0, 0.0, 0.4253], ["N", 0.1667, 0.3333, 0.4253], ["N", 0.3333, 0.6667, 0.4253], ["N", 0.3333, 0.1667, 0.4253], ["N", 0.5, 0.5, 0.4253], ["N", 0.6667, 0.8333, 0.4253], ["N", 0.5, 0.0, 0.4253], ["N", 0.6667, 0.3333, 0.4253], ["N", 0.8333, 0.6667, 0.4253], ["N", 0.8333, 0.1667, 0.4253], ["Ga", 0.0, 0.5, 0.3829], ["Ga", 0.1667, 0.8333, 0.3829], ["Ga", 0.0, 0.0, 0.3829], ["Ga", 0.1667, 0.3333, 0.3829], ["Ga", 0.3333, 0.6667, 0.3829], ["Ga", 0.3333, 0.1667, 0.3829], ["Ga", 0.5, 0.5, 0.3829], ["Ga", 0.6667, 0.8333, 0.3829], ["Ga", 0.5, 0.0, 0.3829], ["Ga", 0.6667, 0.3333, 0.3829], ["Ga", 0.8333, 0.6667, 0.3829], ["Ga", 0.8333, 0.1667, 0.3829], ["N", 0.1667, 0.6667, 0.369], ["N", 0.3333, 1.0, 0.369], ["N", 0.1667, 0.1667, 0.369], ["N", 0.3333, 0.5, 0.369], ["N", 0.5, 0.8333, 0.369], ["N", 0.5, 0.3333, 0.369], ["N", 0.6667, 0.6667, 0.369], ["N", 0.8333, 1.0, 0.369], ["N", 0.6667, 0.1667, 0.369], ["N", 0.8333, 0.5, 0.369], ["N", 0.0, 0.8333, 0.369], ["N", 1.0, 0.3333, 0.369], ["H", 0.3333, 1.0, 0.3469], ["H", 0.1667, 0.1667, 0.3469], ["H", 0.3333, 0.5, 0.3469], ["H", 0.5, 0.8333, 0.3469], ["H", 0.6667, 0.6667, 0.3469], ["H", 0.6667, 0.1667, 0.3469], ["H", 0.8333, 0.5, 0.3469], ["H", 0.0, 0.8333, 0.3469], ["H", 1.0, 0.3333, 0.3469], ["Ga", 0.0017, 0.5035, 0.002], ["Ga", 0.1702, 0.8336, 0.0001], ["Ga", 0.9901, 0.9935, 0.0007], ["Ga", 0.1578, 0.3251, 0.0012], ["Ga", 0.3283, 0.6634, 0.004], ["Ga", 0.3282, 0.1612, 0.9995], ["Ga", 0.491, 0.4932, 0.9993], ["Ga", 0.6548, 0.8218, 0.9973], ["Ga", 0.4977, 0.0001, 0.0018], ["Ga", 0.6716, 0.3346, 0.0003], ["Ga", 0.8301, 0.6651, 0.0016], ["Ga", 0.8242, 0.1614, 0.0021], ["N", 0.1642, 0.6658, 0.0161], ["N", 0.3318, 0.0014, 0.0149], ["N", 0.1613, 0.1597, 0.0141], ["N", 0.3258, 0.4931, 0.0146], ["N", 0.4963, 0.8317, 0.0139], ["N", 0.4987, 0.3296, 0.0119], ["N", 0.6595, 0.6575, 0.0143], ["N", 0.8223, 0.9919, 0.0142], ["N", 0.6639, 0.1675, 0.0155], ["N", 0.8345, 0.5013, 0.0146], ["N", 0.0002, 0.832, 0.0133], ["N", 0.995, 0.3321, 0.0136], ["Ga", 0.1663, 0.6671, 0.0575], ["Ga", 0.3331, 0.0004, 0.0566], ["Ga", 0.1663, 0.1653, 0.0564], ["Ga", 0.3329, 0.4988, 0.0568], ["Ga", 0.5011, 0.8339, 0.0564], ["Ga", 0.5, 0.333, 0.0555], ["Ga", 0.6655, 0.6657, 0.0562], ["Ga", 0.8314, 0.9981, 0.0562], ["Ga", 0.6665, 0.1671, 0.0571], ["Ga", 0.8334, 0.5003, 0.0568], ["Ga", 0.0007, 0.8335, 0.0561], ["Ga", 0.9996, 0.3334, 0.0565], ["N", 0.0, 0.5, 0.0701], ["N", 0.1667, 0.8333, 0.0701], ["N", 0.0, 0.0, 0.0701], ["N", 0.1667, 0.3333, 0.0701], ["N", 0.3333, 0.6667, 0.0701], ["N", 0.3333, 0.1667, 0.0701], ["N", 0.5, 0.5, 0.0701], ["N", 0.6667, 0.8333, 0.0701], ["N", 0.5, 0.0, 0.0701], ["N", 0.6667, 0.3333, 0.0701], ["N", 0.8333, 0.6667, 0.0701], ["N", 0.8333, 0.1667, 0.0701], ["Ga", 0.0, 0.5, 0.1126], ["Ga", 0.1667, 0.8333, 0.1126], ["Ga", 0.0, 0.0, 0.1126], ["Ga", 0.1667, 0.3333, 0.1126], ["Ga", 0.3333, 0.6667, 0.1126], ["Ga", 0.3333, 0.1667, 0.1126], ["Ga", 0.5, 0.5, 0.1126], ["Ga", 0.6667, 0.8333, 0.1126], ["Ga", 0.5, 0.0, 0.1126], ["Ga", 0.6667, 0.3333, 0.1126], ["Ga", 0.8333, 0.6667, 0.1126], ["Ga", 0.8333, 0.1667, 0.1126], ["N", 0.1667, 0.6667, 0.1264], ["N", 0.3333, 1.0, 0.1264], ["N", 0.1667, 0.1667, 0.1264], ["N", 0.3333, 0.5, 0.1264], ["N", 0.5, 0.8333, 0.1264], ["N", 0.5, 0.3333, 0.1264], ["N", 0.6667, 0.6667, 0.1264], ["N", 0.8333, 1.0, 0.1264], ["N", 0.6667, 0.1667, 0.1264], ["N", 0.8333, 0.5, 0.1264], ["N", 0.0, 0.8333, 0.1264], ["N", 1.0, 0.3333, 0.1264], ["Ga", 0.1667, 0.6667, 0.1688], ["Ga", 0.3333, 1.0, 0.1688], ["Ga", 0.1667, 0.1667, 0.1688], ["Ga", 0.3333, 0.5, 0.1688], ["Ga", 0.5, 0.8333, 0.1688], ["Ga", 0.5, 0.3333, 0.1688], ["Ga", 0.6667, 0.6667, 0.1688], ["Ga", 0.8333, 1.0, 0.1688], ["Ga", 0.6667, 0.1667, 0.1688], ["Ga", 0.8333, 0.5, 0.1688], ["Ga", 0.0, 0.8333, 0.1688], ["Ga", 1.0, 0.3333, 0.1688], ["N", 0.0, 0.5, 0.1827], ["N", 0.1667, 0.8333, 0.1827], ["N", 0.0, 0.0, 0.1827], ["N", 0.1667, 0.3333, 0.1827], ["N", 0.3333, 0.6667, 0.1827], ["N", 0.3333, 0.1667, 0.1827], ["N", 0.5, 0.5, 0.1827], ["N", 0.6667, 0.8333, 0.1827], ["N", 0.5, 0.0, 0.1827], ["N", 0.6667, 0.3333, 0.1827], ["N", 0.8333, 0.6667, 0.1827], ["N", 0.8333, 0.1667, 0.1827], ["Ga", 0.0, 0.5, 0.2251], ["Ga", 0.1667, 0.8333, 0.2251], ["Ga", 0.0, 0.0, 0.2251], ["Ga", 0.1667, 0.3333, 0.2251], ["Ga", 0.3333, 0.6667, 0.2251], ["Ga", 0.3333, 0.1667, 0.2251], ["Ga", 0.5, 0.5, 0.2251], ["Ga", 0.6667, 0.8333, 0.2251], ["Ga", 0.5, 0.0, 0.2251], ["Ga", 0.6667, 0.3333, 0.2251], ["Ga", 0.8333, 0.6667, 0.2251], ["Ga", 0.8333, 0.1667, 0.2251], ["N", 0.1667, 0.6667, 0.239], ["N", 0.3333, 1.0, 0.239], ["N", 0.1667, 0.1667, 0.239], ["N", 0.3333, 0.5, 0.239], ["N", 0.5, 0.8333, 0.239], ["N", 0.5, 0.3333, 0.239], ["N", 0.6667, 0.6667, 0.239], ["N", 0.8333, 1.0, 0.239], ["N", 0.6667, 0.1667, 0.239], ["N", 0.8333, 0.5, 0.239], ["N", 0.0, 0.8333, 0.239], ["N", 1.0, 0.3333, 0.239], ["H", 0.3333, 1.0, 0.2611], ["H", 0.1667, 0.1667, 0.2611], ["H", 0.3333, 0.5, 0.2611], ["H", 0.5, 0.8333, 0.2611], ["H", 0.6667, 0.6667, 0.2611], ["H", 0.6667, 0.1667, 0.2611], ["H", 0.8333, 0.5, 0.2611], ["H", 0.0, 0.8333, 0.2611], ["H", 1.0, 0.3333, 0.2611], ["O", 0.6928, 0.582, 0.7954], ["O", 0.3829, 0.9276, 0.6658], ["O", 0.8373, 0.6663, 0.9607], ["O", 0.5183, 0.0506, 0.9634], ["P", 0.1333, 0.6126, 0.7597], ["Al", 0.2823, 0.293, 0.9444], ["Al", 0.7201, 0.4974, 0.8777], ["Al", 0.2308, 0.8851, 0.6864], ["O", 0.2761, 0.9696, 0.8176], ["N", 0.6467, 0.6403, 0.6877], ["N", 0.9741, 0.5208, 0.7474], ["Al", 0.135, 0.8865, 0.7912], ["P", 0.8823, 0.4649, 0.7168], ["N", 0.0023, 0.992, 0.6434], ["O", 0.2122, 0.4043, 0.8236], ["O", 0.3065, 0.6446, 0.6466], ["Al", 0.7539, 0.0458, 0.7632], ["Al", 0.7519, 0.2446, 0.8388], ["O", 0.4255, 0.5814, 0.9084], ["N", 0.2046, 0.6665, 0.9159], ["O", 0.0899, 0.222, 0.8602], ["O", 0.1378, 0.0329, 0.7746], ["N", 0.4517, 0.0389, 0.7683], ["O", 0.946, 0.8953, 0.8586], ["O", 0.5192, 0.1787, 0.9216], ["P", 0.3598, 0.4199, 0.8208], ["O", 0.8592, 0.8377, 0.9101], ["O", 0.5211, 0.3781, 0.885], ["N", 0.0925, 0.9373, 0.6885], ["O", 0.5868, 0.1789, 0.8138], ["Al", 0.8526, 0.5263, 0.9437], ["O", 0.2335, 0.7783, 0.865], ["O", 0.4731, 0.4829, 0.6435], ["O", 0.1366, 0.0713, 0.896], ["N", 0.0893, 0.253, 0.7804], ["O", 0.7363, 0.3572, 0.9612], ["O", 0.2989, 0.9471, 0.7223], ["N", 0.2191, 0.2888, 0.6511], ["N", 0.6976, 0.4058, 0.6536], ["P", 0.5147, 0.5185, 0.7058], ["O", 0.6122, 0.0149, 0.6434], ["O", 0.239, 0.5737, 0.7461], ["Al", 0.1032, 0.1217, 0.6714], ["O", 0.9043, 0.2982, 0.8169], ["N", 0.4483, 0.3626, 0.6916], ["O", 0.9023, 0.5881, 0.6982], ["O", 0.8029, 0.5876, 0.8444], ["P", 0.3794, 0.3382, 0.6579], ["O", 0.8047, 0.1431, 0.86], ["N", 0.9511, 0.1471, 0.907], ["N", 0.401, 0.4709, 0.7879], ["N", 0.0176, 0.1827, 0.6967], ["P", 0.7949, 0.0905, 0.891], ["O", 0.8769, 0.5194, 0.8009], ["O", 0.4468, 0.5205, 0.8449], ["O", 0.1213, 0.263, 0.9618], ["Al", 0.5538, 0.4665, 0.7721], ["O", 0.7253, 0.3772, 0.7251], ["N", 0.2294, 0.836, 0.9617], ["N", 0.1358, 0.4469, 0.6809], ["O", 0.4898, 0.878, 0.8393], ["O", 0.0485, 0.5731, 0.6473], ["Al", 0.0161, 0.8963, 0.8926], ["O", 0.3594, 0.279, 0.8262], ["P", 0.5371, 0.9813, 0.6731], ["O", 0.4071, 0.5664, 0.7096], ["P", 0.5828, 0.1817, 0.7778], ["Al", 0.3824, 0.7108, 0.7095], ["Al", 0.7187, 0.2035, 0.7187], ["O", 0.4156, 0.4541, 0.9604], ["Al", 0.0398, 0.2421, 0.822], ["O", 0.7094, 0.9319, 0.8901], ["O", 0.8878, 0.724, 0.65], ["O", 0.6817, 0.8043, 0.6456], ["Al", 0.7529, 0.808, 0.8757], ["P", 0.1714, 0.5832, 0.6648], ["N", 0.5433, 0.8394, 0.6872], ["P", 0.3548, 0.9083, 0.7487], ["P", 0.2076, 0.7871, 0.8972], ["N", 0.9029, 0.0128, 0.7558], ["N", 0.6268, 0.7598, 0.9587], ["O", 0.9337, 0.9736, 0.961], ["P", 0.8943, 0.8897, 0.8258], ["O", 0.2242, 0.3062, 0.9088], ["O", 0.2198, 0.6999, 0.6913], ["N", 0.3975, 0.2042, 0.6493], ["Al", 0.5324, 0.2256, 0.8852], ["Al", 0.4587, 0.6254, 0.9436], ["O", 0.9132, 0.246, 0.6522], ["N", 0.7387, 0.2199, 0.7676], ["P", 0.0308, 0.0876, 0.7772], ["Al", 0.8, 0.7996, 0.9456], ["Al", 0.9072, 0.394, 0.7832], ["O", 0.638, 0.9313, 0.7868], ["O", 0.6948, 0.3201, 0.8646], ["Al", 0.6665, 0.1848, 0.943], ["O", 0.4274, 0.0943, 0.8597], ["Al", 0.6061, 0.8593, 0.8193], ["Al", 0.9512, 0.1358, 0.9475], ["O", 0.3, 0.6362, 0.9628], ["O", 0.8031, 0.8954, 0.693], ["P", 0.6651, 0.7962, 0.6782], ["N", 0.7334, 0.8232, 0.8347], ["O", 0.3095, 0.1511, 0.9578], ["N", 0.9447, 0.7876, 0.8082], ["N", 0.5833, 0.1239, 0.6913], ["Al", 0.4863, 0.5179, 0.8822], ["O", 0.6673, 0.6319, 0.883], ["O", 0.0336, 0.5644, 0.9605], ["O", 0.3173, 0.9352, 0.9078], ["Al", 0.8841, 0.0366, 0.7167], ["Al", 0.773, 0.5738, 0.6716], ["P", 0.8254, 0.6149, 0.8121], ["N", 0.2022, 0.7832, 0.7674], ["Al", 0.5535, 0.2625, 0.6734], ["Al", 0.4054, 0.1507, 0.8248], ["O", 0.8163, 0.1599, 0.9617], ["Al", 0.222, 0.4385, 0.7764], ["O", 0.8147, 0.5078, 0.9084], ["O", 0.144, 0.8454, 0.6453], ["P", 0.1024, 0.1902, 0.8912], ["P", 0.0257, 0.8757, 0.6573], ["P", 0.9931, 0.3018, 0.6819], ["N", 0.894, 0.3333, 0.704], ["O", 0.7382, 0.0574, 0.7258], ["Al", 0.3628, 0.9169, 0.8455], ["O", 0.7227, 0.1466, 0.9099], ["O", 0.4259, 0.8267, 0.7395], ["O", 0.1083, 0.52, 0.7882], ["O", 0.5469, 0.3007, 0.7754], ["O", 0.5688, 0.5129, 0.7363], ["N", 0.9733, 0.0457, 0.8125], ["Al", 0.3714, 0.0302, 0.9411], ["O", 0.0636, 0.7766, 0.9], ["P", 0.1946, 0.6866, 0.9491]]}, "structure_after_r2scan": {"lattice_angstrom": [[9.567, 5.524, 0.0], [-9.567, 5.524, 0.0], [0.0, 0.0, 46.149]], "sites_fractional": [["Ga", 0.0091, 0.5085, 0.6078], ["Ga", 0.1717, 0.8376, 0.6053], ["Ga", 0.0041, 0.0067, 0.6036], ["Ga", 0.1791, 0.3303, 0.6116], ["Ga", 0.334, 0.6651, 0.6067], ["Ga", 0.3456, 0.1694, 0.6087], ["Ga", 0.5032, 0.5013, 0.6047], ["Ga", 0.6723, 0.8384, 0.6072], ["Ga", 0.5157, 0.006, 0.6076], ["Ga", 0.6752, 0.3515, 0.6135], ["Ga", 0.8423, 0.6756, 0.606], ["Ga", 0.8441, 0.1811, 0.6123], ["N", 0.173, 0.673, 0.5927], ["N", 0.3446, 0.0021, 0.5949], ["N", 0.1775, 0.1692, 0.5928], ["N", 0.3339, 0.5002, 0.5933], ["N", 0.5027, 0.8325, 0.5941], ["N", 0.5095, 0.3375, 0.593], ["N", 0.6734, 0.6707, 0.5936], ["N", 0.8337, 0.0106, 0.5944], ["N", 0.6787, 0.1823, 0.5965], ["N", 0.8424, 0.508, 0.5949], ["N", 0.0052, 0.8374, 0.5916], ["N", 0.0133, 0.3406, 0.5963], ["Ga", 0.1671, 0.667, 0.5511], ["Ga", 0.3355, 0.0013, 0.5521], ["Ga", 0.1695, 0.1687, 0.5515], ["Ga", 0.3318, 0.4988, 0.5517], ["Ga", 0.4997, 0.8329, 0.5518], ["Ga", 0.5018, 0.3331, 0.5518], ["Ga", 0.6675, 0.6669, 0.5514], ["Ga", 0.8324, 0.0024, 0.552], ["Ga", 0.6701, 0.1711, 0.5535], ["Ga", 0.8333, 0.4996, 0.5524], ["Ga", 0.0003, 0.8333, 0.5503], ["Ga", 0.0024, 0.3337, 0.5532], ["N", 0.0, 0.5, 0.5378], ["N", 0.1667, 0.8333, 0.5378], ["N", 0.0, 0.0, 0.5378], ["N", 0.1667, 0.3333, 0.5378], ["N", 0.3333, 0.6667, 0.5378], ["N", 0.3333, 0.1667, 0.5378], ["N", 0.5, 0.5, 0.5378], ["N", 0.6667, 0.8333, 0.5378], ["N", 0.5, 0.0, 0.5378], ["N", 0.6667, 0.3333, 0.5378], ["N", 0.8333, 0.6667, 0.5378], ["N", 0.8333, 0.1667, 0.5378], ["Ga", 0.0, 0.5, 0.4954], ["Ga", 0.1667, 0.8333, 0.4954], ["Ga", 0.0, 0.0, 0.4954], ["Ga", 0.1667, 0.3333, 0.4954], ["Ga", 0.3333, 0.6667, 0.4954], ["Ga", 0.3333, 0.1667, 0.4954], ["Ga", 0.5, 0.5, 0.4954], ["Ga", 0.6667, 0.8333, 0.4954], ["Ga", 0.5, 0.0, 0.4954], ["Ga", 0.6667, 0.3333, 0.4954], ["Ga", 0.8333, 0.6667, 0.4954], ["Ga", 0.8333, 0.1667, 0.4954], ["N", 0.1667, 0.6667, 0.4815], ["N", 0.3333, 1.0, 0.4815], ["N", 0.1667, 0.1667, 0.4815], ["N", 0.3333, 0.5, 0.4815], ["N", 0.5, 0.8333, 0.4815], ["N", 0.5, 0.3333, 0.4815], ["N", 0.6667, 0.6667, 0.4815], ["N", 0.8333, 1.0, 0.4815], ["N", 0.6667, 0.1667, 0.4815], ["N", 0.8333, 0.5, 0.4815], ["N", 0.0, 0.8333, 0.4815], ["N", 1.0, 0.3333, 0.4815], ["Ga", 0.1667, 0.6667, 0.4391], ["Ga", 0.3333, 1.0, 0.4391], ["Ga", 0.1667, 0.1667, 0.4391], ["Ga", 0.3333, 0.5, 0.4391], ["Ga", 0.5, 0.8333, 0.4391], ["Ga", 0.5, 0.3333, 0.4391], ["Ga", 0.6667, 0.6667, 0.4391], ["Ga", 0.8333, 1.0, 0.4391], ["Ga", 0.6667, 0.1667, 0.4391], ["Ga", 0.8333, 0.5, 0.4391], ["Ga", 0.0, 0.8333, 0.4391], ["Ga", 1.0, 0.3333, 0.4391], ["N", 0.0, 0.5, 0.4253], ["N", 0.1667, 0.8333, 0.4253], ["N", 0.0, 0.0, 0.4253], ["N", 0.1667, 0.3333, 0.4253], ["N", 0.3333, 0.6667, 0.4253], ["N", 0.3333, 0.1667, 0.4253], ["N", 0.5, 0.5, 0.4253], ["N", 0.6667, 0.8333, 0.4253], ["N", 0.5, 0.0, 0.4253], ["N", 0.6667, 0.3333, 0.4253], ["N", 0.8333, 0.6667, 0.4253], ["N", 0.8333, 0.1667, 0.4253], ["Ga", 0.0, 0.5, 0.3829], ["Ga", 0.1667, 0.8333, 0.3829], ["Ga", 0.0, 0.0, 0.3829], ["Ga", 0.1667, 0.3333, 0.3829], ["Ga", 0.3333, 0.6667, 0.3829], ["Ga", 0.3333, 0.1667, 0.3829], ["Ga", 0.5, 0.5, 0.3829], ["Ga", 0.6667, 0.8333, 0.3829], ["Ga", 0.5, 0.0, 0.3829], ["Ga", 0.6667, 0.3333, 0.3829], ["Ga", 0.8333, 0.6667, 0.3829], ["Ga", 0.8333, 0.1667, 0.3829], ["N", 0.1667, 0.6667, 0.369], ["N", 0.3333, 1.0, 0.369], ["N", 0.1667, 0.1667, 0.369], ["N", 0.3333, 0.5, 0.369], ["N", 0.5, 0.8333, 0.369], ["N", 0.5, 0.3333, 0.369], ["N", 0.6667, 0.6667, 0.369], ["N", 0.8333, 1.0, 0.369], ["N", 0.6667, 0.1667, 0.369], ["N", 0.8333, 0.5, 0.369], ["N", 0.0, 0.8333, 0.369], ["N", 1.0, 0.3333, 0.369], ["H", 0.3333, 1.0, 0.3469], ["H", 0.1667, 0.1667, 0.3469], ["H", 0.3333, 0.5, 0.3469], ["H", 0.5, 0.8333, 0.3469], ["H", 0.6667, 0.6667, 0.3469], ["H", 0.6667, 0.1667, 0.3469], ["H", 0.8333, 0.5, 0.3469], ["H", 0.0, 0.8333, 0.3469], ["H", 1.0, 0.3333, 0.3469], ["Ga", 0.9994, 0.5021, 0.0016], ["Ga", 0.1684, 0.8322, 0.9998], ["Ga", 0.9875, 0.9917, 0.0001], ["Ga", 0.1557, 0.3235, 0.0006], ["Ga", 0.3258, 0.6617, 0.0035], ["Ga", 0.3257, 0.1595, 0.999], ["Ga", 0.4892, 0.492, 0.9986], ["Ga", 0.6517, 0.8201, 0.9969], ["Ga", 0.4958, 0.9992, 0.0014], ["Ga", 0.6691, 0.3329, 0.9999], ["Ga", 0.8279, 0.6633, 0.0012], ["Ga", 0.8222, 0.1603, 0.0016], ["N", 0.1622, 0.6643, 0.016], ["N", 0.3298, 0.0001, 0.0147], ["N", 0.1592, 0.1585, 0.0138], ["N", 0.3242, 0.4919, 0.0143], ["N", 0.4938, 0.8304, 0.0137], ["N", 0.4967, 0.3284, 0.0117], ["N", 0.6579, 0.6565, 0.014], ["N", 0.8207, 0.9911, 0.014], ["N", 0.6621, 0.1664, 0.0153], ["N", 0.8324, 0.4997, 0.0143], ["N", 0.9981, 0.8306, 0.0131], ["N", 0.9936, 0.3313, 0.0134], ["Ga", 0.1661, 0.6669, 0.0574], ["Ga", 0.3329, 0.0004, 0.0565], ["Ga", 0.1659, 0.1651, 0.0562], ["Ga", 0.3326, 0.4986, 0.0566], ["Ga", 0.5008, 0.8338, 0.0562], ["Ga", 0.4997, 0.3329, 0.0554], ["Ga", 0.6653, 0.6656, 0.056], ["Ga", 0.8311, 0.9981, 0.056], ["Ga", 0.6662, 0.167, 0.0569], ["Ga", 0.8331, 0.5002, 0.0566], ["Ga", 0.0003, 0.8334, 0.0559], ["Ga", 0.9995, 0.3333, 0.0563], ["N", 0.0, 0.5, 0.0701], ["N", 0.1667, 0.8333, 0.0701], ["N", 0.0, 0.0, 0.0701], ["N", 0.1667, 0.3333, 0.0701], ["N", 0.3333, 0.6667, 0.0701], ["N", 0.3333, 0.1667, 0.0701], ["N", 0.5, 0.5, 0.0701], ["N", 0.6667, 0.8333, 0.0701], ["N", 0.5, 0.0, 0.0701], ["N", 0.6667, 0.3333, 0.0701], ["N", 0.8333, 0.6667, 0.0701], ["N", 0.8333, 0.1667, 0.0701], ["Ga", 0.0, 0.5, 0.1126], ["Ga", 0.1667, 0.8333, 0.1126], ["Ga", 0.0, 0.0, 0.1126], ["Ga", 0.1667, 0.3333, 0.1126], ["Ga", 0.3333, 0.6667, 0.1126], ["Ga", 0.3333, 0.1667, 0.1126], ["Ga", 0.5, 0.5, 0.1126], ["Ga", 0.6667, 0.8333, 0.1126], ["Ga", 0.5, 0.0, 0.1126], ["Ga", 0.6667, 0.3333, 0.1126], ["Ga", 0.8333, 0.6667, 0.1126], ["Ga", 0.8333, 0.1667, 0.1126], ["N", 0.1667, 0.6667, 0.1264], ["N", 0.3333, 1.0, 0.1264], ["N", 0.1667, 0.1667, 0.1264], ["N", 0.3333, 0.5, 0.1264], ["N", 0.5, 0.8333, 0.1264], ["N", 0.5, 0.3333, 0.1264], ["N", 0.6667, 0.6667, 0.1264], ["N", 0.8333, 1.0, 0.1264], ["N", 0.6667, 0.1667, 0.1264], ["N", 0.8333, 0.5, 0.1264], ["N", 0.0, 0.8333, 0.1264], ["N", 1.0, 0.3333, 0.1264], ["Ga", 0.1667, 0.6667, 0.1688], ["Ga", 0.3333, 1.0, 0.1688], ["Ga", 0.1667, 0.1667, 0.1688], ["Ga", 0.3333, 0.5, 0.1688], ["Ga", 0.5, 0.8333, 0.1688], ["Ga", 0.5, 0.3333, 0.1688], ["Ga", 0.6667, 0.6667, 0.1688], ["Ga", 0.8333, 1.0, 0.1688], ["Ga", 0.6667, 0.1667, 0.1688], ["Ga", 0.8333, 0.5, 0.1688], ["Ga", 0.0, 0.8333, 0.1688], ["Ga", 1.0, 0.3333, 0.1688], ["N", 0.0, 0.5, 0.1827], ["N", 0.1667, 0.8333, 0.1827], ["N", 0.0, 0.0, 0.1827], ["N", 0.1667, 0.3333, 0.1827], ["N", 0.3333, 0.6667, 0.1827], ["N", 0.3333, 0.1667, 0.1827], ["N", 0.5, 0.5, 0.1827], ["N", 0.6667, 0.8333, 0.1827], ["N", 0.5, 0.0, 0.1827], ["N", 0.6667, 0.3333, 0.1827], ["N", 0.8333, 0.6667, 0.1827], ["N", 0.8333, 0.1667, 0.1827], ["Ga", 0.0, 0.5, 0.2251], ["Ga", 0.1667, 0.8333, 0.2251], ["Ga", 0.0, 0.0, 0.2251], ["Ga", 0.1667, 0.3333, 0.2251], ["Ga", 0.3333, 0.6667, 0.2251], ["Ga", 0.3333, 0.1667, 0.2251], ["Ga", 0.5, 0.5, 0.2251], ["Ga", 0.6667, 0.8333, 0.2251], ["Ga", 0.5, 0.0, 0.2251], ["Ga", 0.6667, 0.3333, 0.2251], ["Ga", 0.8333, 0.6667, 0.2251], ["Ga", 0.8333, 0.1667, 0.2251], ["N", 0.1667, 0.6667, 0.239], ["N", 0.3333, 1.0, 0.239], ["N", 0.1667, 0.1667, 0.239], ["N", 0.3333, 0.5, 0.239], ["N", 0.5, 0.8333, 0.239], ["N", 0.5, 0.3333, 0.239], ["N", 0.6667, 0.6667, 0.239], ["N", 0.8333, 1.0, 0.239], ["N", 0.6667, 0.1667, 0.239], ["N", 0.8333, 0.5, 0.239], ["N", 0.0, 0.8333, 0.239], ["N", 1.0, 0.3333, 0.239], ["H", 0.3333, 1.0, 0.2611], ["H", 0.1667, 0.1667, 0.2611], ["H", 0.3333, 0.5, 0.2611], ["H", 0.5, 0.8333, 0.2611], ["H", 0.6667, 0.6667, 0.2611], ["H", 0.6667, 0.1667, 0.2611], ["H", 0.8333, 0.5, 0.2611], ["H", 0.0, 0.8333, 0.2611], ["H", 1.0, 0.3333, 0.2611], ["O", 0.6781, 0.5713, 0.795], ["O", 0.3687, 0.9189, 0.6654], ["O", 0.83, 0.6611, 0.9602], ["O", 0.5126, 0.0466, 0.963], ["P", 0.1187, 0.602, 0.7594], ["Al", 0.2759, 0.2882, 0.9438], ["Al", 0.7084, 0.4879, 0.8772], ["Al", 0.218, 0.8762, 0.6862], ["O", 0.2594, 0.9591, 0.8174], ["N", 0.6319, 0.6311, 0.6875], ["N", 0.9608, 0.507, 0.7469], ["Al", 0.1187, 0.8751, 0.7907], ["P", 0.8667, 0.4545, 0.7164], ["N", 0.9919, 0.9848, 0.6428], ["O", 0.1967, 0.3951, 0.823], ["O", 0.293, 0.6317, 0.6462], ["Al", 0.7382, 0.0356, 0.7627], ["Al", 0.7379, 0.2337, 0.8384], ["O", 0.4166, 0.5759, 0.9081], ["N", 0.1969, 0.6612, 0.9157], ["O", 0.0789, 0.2111, 0.8597], ["O", 0.1198, 0.0194, 0.7736], ["N", 0.4347, 0.0306, 0.7681], ["O", 0.9333, 0.8833, 0.8582], ["O", 0.5105, 0.1724, 0.921], ["P", 0.3444, 0.41, 0.8208], ["O", 0.8478, 0.8303, 0.9097], ["O", 0.509, 0.3696, 0.8847], ["N", 0.0812, 0.9311, 0.6881], ["O", 0.5734, 0.1705, 0.8135], ["Al", 0.8448, 0.5217, 0.9429], ["O", 0.2174, 0.7709, 0.8651], ["O", 0.4603, 0.4735, 0.6432], ["O", 0.1261, 0.062, 0.8953], ["N", 0.0766, 0.2414, 0.78], ["O", 0.729, 0.3535, 0.9606], ["O", 0.2829, 0.9348, 0.7222], ["N", 0.2079, 0.2798, 0.6508], ["N", 0.6883, 0.4007, 0.6532], ["P", 0.5017, 0.5096, 0.7061], ["O", 0.5988, 0.0075, 0.6438], ["O", 0.2272, 0.5684, 0.7454], ["Al", 0.0904, 0.1138, 0.6712], ["O", 0.8876, 0.286, 0.8159], ["N", 0.4391, 0.3553, 0.6912], ["O", 0.8895, 0.5803, 0.6984], ["O", 0.788, 0.5746, 0.8437], ["P", 0.3676, 0.3293, 0.6578], ["O", 0.7953, 0.1366, 0.86], ["N", 0.9422, 0.1394, 0.9067], ["N", 0.3864, 0.4613, 0.7879], ["N", 0.9999, 0.1717, 0.6958], ["P", 0.7854, 0.0836, 0.891], ["O", 0.8645, 0.512, 0.7996], ["O", 0.4303, 0.5094, 0.8451], ["O", 0.1155, 0.2582, 0.9614], ["Al", 0.5383, 0.4563, 0.7722], ["O", 0.7098, 0.3691, 0.7245], ["N", 0.224, 0.8324, 0.9612], ["N", 0.1215, 0.4369, 0.6806], ["O", 0.4727, 0.8687, 0.8385], ["O", 0.0386, 0.566, 0.6469], ["Al", 0.0038, 0.8875, 0.8921], ["O", 0.343, 0.2685, 0.8258], ["P", 0.5222, 0.9726, 0.6734], ["O", 0.392, 0.5545, 0.7091], ["P", 0.5672, 0.1723, 0.7776], ["Al", 0.3663, 0.6981, 0.7105], ["Al", 0.7025, 0.1942, 0.719], ["O", 0.4096, 0.4489, 0.9599], ["Al", 0.0255, 0.2312, 0.8213], ["O", 0.699, 0.9251, 0.8899], ["O", 0.8762, 0.717, 0.6496], ["O", 0.6637, 0.7917, 0.6454], ["Al", 0.741, 0.7998, 0.8754], ["P", 0.1597, 0.5743, 0.6649], ["N", 0.5265, 0.828, 0.687], ["P", 0.3392, 0.8981, 0.7487], ["P", 0.1973, 0.7823, 0.8974], ["N", 0.888, 0.0043, 0.7551], ["N", 0.6194, 0.7557, 0.9583], ["O", 0.9274, 0.9686, 0.9606], ["P", 0.8795, 0.879, 0.8256], ["O", 0.2154, 0.2978, 0.9082], ["O", 0.2083, 0.6912, 0.6909], ["N", 0.3894, 0.198, 0.6488], ["Al", 0.5189, 0.2166, 0.8844], ["Al", 0.4512, 0.6204, 0.9432], ["O", 0.902, 0.2399, 0.6516], ["N", 0.7214, 0.2097, 0.7664], ["P", 0.0149, 0.0757, 0.7768], ["Al", 0.7929, 0.7947, 0.9453], ["Al", 0.8914, 0.3837, 0.7825], ["O", 0.6251, 0.92, 0.7864], ["O", 0.6815, 0.3093, 0.8643], ["Al", 0.6582, 0.1813, 0.9423], ["O", 0.4128, 0.0859, 0.859], ["Al", 0.5931, 0.8532, 0.8194], ["Al", 0.9446, 0.1313, 0.9471], ["O", 0.2938, 0.6324, 0.9625], ["O", 0.7893, 0.8876, 0.6919], ["P", 0.6495, 0.7866, 0.678], ["N", 0.7194, 0.8152, 0.8347], ["O", 0.3034, 0.1465, 0.9574], ["N", 0.9282, 0.7766, 0.8075], ["N", 0.5678, 0.1155, 0.6913], ["Al", 0.4753, 0.5098, 0.8819], ["O", 0.6565, 0.6231, 0.8824], ["O", 0.0279, 0.5612, 0.9602], ["O", 0.3098, 0.9294, 0.9076], ["Al", 0.8676, 0.0265, 0.7162], ["Al", 0.7614, 0.5672, 0.6716], ["P", 0.8109, 0.6043, 0.8115], ["N", 0.1853, 0.7726, 0.7669], ["Al", 0.5437, 0.2569, 0.6734], ["Al", 0.3896, 0.1408, 0.8241], ["O", 0.8113, 0.1571, 0.9615], ["Al", 0.2074, 0.4276, 0.7771], ["O", 0.8065, 0.5012, 0.9077], ["O", 0.1319, 0.8384, 0.645], ["P", 0.0927, 0.1814, 0.8907], ["P", 0.0141, 0.8686, 0.6571], ["P", 0.9785, 0.2933, 0.6816], ["N", 0.8767, 0.3238, 0.703], ["O", 0.7224, 0.0475, 0.7253], ["Al", 0.3463, 0.9081, 0.8451], ["O", 0.7151, 0.1412, 0.91], ["O", 0.4137, 0.8202, 0.7394], ["O", 0.0948, 0.5089, 0.7877], ["O", 0.5302, 0.2905, 0.7752], ["O", 0.5554, 0.5038, 0.7364], ["N", 0.9583, 0.0345, 0.8119], ["Al", 0.3647, 0.025, 0.9407], ["O", 0.0539, 0.7714, 0.9013], ["P", 0.188, 0.6821, 0.9488]]}, "definitions": "The barrier for holes is the channel's valence edge less the insulator's, and that for electrons is the insulator's conduction edge less the channel's. By our own rule, the glass's valence edge passes over one filled level for every 20 anions, which in oxides usually puts it 0.2 to 0.7 eV under the highest, and with nitrogen can put it further. Its conduction edge passes over up to as many empty levels that are spread over fewer than ten atoms.", "run_times": ["r²SCAN and HSE06 on the channel's crystal (4 atoms): 11 s on 16 vCPUs (Intel Xeon).", "melt, quench and vibrations of the glass with PET-MAD, 6 runs (119 atoms): 1,850 to 2,402 s each on 4 vCPUs (AMD EPYC).", "r²SCAN relaxation of the glass in the DFT code, with no result: 1,349 s on 16 vCPUs (Intel Xeon).", "r²SCAN relaxation of the glass in the DFT code, 5 runs (119 atoms): 199 to 255 s each on 16 vCPUs (AMD EPYC, Intel Xeon).", "levels of the glass in the DFT code, once with HSE06 and twice with dielectric-dependent PBE0, 5 runs (119 atoms): 127 to 495 s each on 16 vCPUs (AMD EPYC, Intel Xeon).", "melt and quench of the insulator on the channel with PET-MAD, 10 runs (303 atoms): 681 to 2,543 s each on 16 vCPUs (AMD EPYC, Intel Xeon).", "r²SCAN relaxation of the stack in the DFT code, 10 runs (393 atoms): 301 to 726 s each on 16 vCPUs (AMD EPYC, Intel Xeon)."]}